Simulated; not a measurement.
{"film": "amorphous SiOCN with 11% H", "gas": "HF", "method": "Plane-wave PAW DFT in VASP 6.6.1, at Γ, in fixed periodic cells with one neutral molecule or atom of the gas. The learned potential PET-MAD-S 1.6, with D3, proposed the sites and paths, and chose the optimiser's steps. Any structure here was then relaxed on r²SCAN+rVV10's own forces, with a cutoff of 400 eV and VASP's standard PAW datasets for most non-metals. Those settings also gave the vibrations, and leave multiple bonds such as N₂'s about 1% too long. Energies are single points at those structures, with more accurate datasets and a cutoff of 600 eV, in r²SCAN+rVV10, rev-vdW-DF2, PBE0-D3(BJ) and r²SCAN. The last lacks long-range dispersion, and any of them may prefer another site or path than the first's. Spin is assumed to be absent. Energies have no zero-point or thermal term, unless they say so.", "cells": "The film is modelled by 5 periodic cells, with no surface, which were chosen from 12 for a low energy and a wide gap. Each was built from chosen groups, with no dangling bond, by Wooten, Winer and Weaire's bond switching on our own rough springs, at a chosen 2.25 g/cm³, so its chemistry is assumed, and a deposited film has more defects. The learned potential PET-MAD-S 1.6 then relaxed each, with or without a brief anneal, and kept whichever of 40 or more local disturbances lowered it, and r²SCAN+rVV10 relaxed it to zero stress. This case tried 5 of them, with their atoms relaxed again in VASP.", "check_against_measurements": "This case has no verdict of its own. r²SCAN+rVV10's medians, with zero-point energy, were compared with measurements by marks that were set beforehand. For He, Ne, H₂, O₂, Ar and N₂ in plain, melt-quenched amorphous SiO₂ they're 0.07 eV from silica glass's heats of solution on average, and five bind too strongly. That passes the mark of 0.1 eV, but is 64% of their mean size, so it shows little more than that they're small. SiO₂ of ordinary density that was built by bond switching does the same.", "known_errors": "These are in r²SCAN+rVV10, with percentages of the values' mean size. A case's cells scatter by 0.12 eV (33%) on average, as a standard deviation, so a median of five is itself rough. In cells of 22 films, nearly all of light elements, eight k-points, relaxing at the final settings, or single points in a second code (our DFT code) each moved the value by at most 0.006 eV (under 2%) on average, as did eight copies of the cell with one molecule, in the learned potential. A harder search from another seed found a site more than 0.05 eV lower in 1 of 30 cells, by 0.38 eV (57% of that one).", "film_alone": {"atoms_in_a_cell": {"Si": 40, "O": 40, "N": 18, "C": 10, "H": 14}, "density_g_per_cm3": 2.34, "median_gap_at_Γ_eV": {"r²SCAN+rVV10": 4.68, "rev-vdW-DF2": 4.05, "PBE0-D3(BJ)": 6.46, "r²SCAN": 4.78}}, "definitions": "A cell's energy of solution is that of moving one molecule or atom from the vacuum to the lowest site found in that cell, and is negative where it binds. The gas has to stay whole, with no new covalent bond, though it may bind to a metal's ion, and H₂O, NH₃, HF and H₂ to any cation. The potential relaxed it from dozens of starts in each cell, and r²SCAN+rVV10 from the lowest few of those. A real film also has rare sites that cells so small lack, which could hold the first of a gas more tightly. The gas's vibrations are harmonic, with the film held. One whose force constant is negative or under 0.05 eV/Å² is listed as soft, and is raised to that wherever it's used. The film's strain energy is that of its atoms as they stand, with the gas taken away, minus the relaxed film's. Two of the film's atoms count as bonded up to 0.33 Å beyond their covalent radii's sum, but not a metal to a metal, Si or Ge, nor two cations that only share an edge. A bond is listed as broken or made only if their distance also changes by more than 0.5 Å.", "cells_with_a_value": 5, "doubts": ["Some of these results are doubtful; see the notes after them."], "free_gas_in_r²SCAN+rVV10": {"bonds_Å": [0.929], "wavenumbers_per_cm": [4100]}, "median_energy_of_solution_eV": {"r²SCAN+rVV10": -0.75, "rev-vdW-DF2": -0.69, "PBE0-D3(BJ)": -0.68, "r²SCAN": -0.62}, "methods_with_dispersion_agree": {"on_the_sign": true, "spread_eV": 0.07, "as_a_percent_of_r²SCAN+rVV10's": 9}, "r²SCAN+rVV10's_median_with_the_gas's_zero-point_energy_eV": -0.68, "by_cell": {"cell 1": {"energy_above_the_free_gas_eV": {"r²SCAN+rVV10": -0.66, "rev-vdW-DF2": -0.59, "PBE0-D3(BJ)": -0.58, "r²SCAN": -0.52}, "r²SCAN+rVV10": {"zero-point_energy_above_the_free_gas's_eV": 0.08, "gas's_wavenumbers_per_cm": [70, 110, 220, 740, 860, 3320], "gas's_bonds_Å": [0.962], "nearest_contacts_Å": "H···O 1.58, F···H 2.08, H···Si 2.75, F···N 2.87, H···Si 2.95, F···O 2.97", "gas's_Bader_charge": -0.04, "from_its_centre_to_the_untouched_film's_nearest_atom_Å": 2.15, "film's_largest_move_Å": "H 0.10", "film's_strain_energy_eV": 0.06, "film's_bonds_changed": "none", "gas's_atoms_from_its_centre_Å": "F -0.02 -0.02 0.04; H 0.34 0.39 -0.75", "film's_atoms_within_4_Å_of_that_centre": "H 0.77 0.44 1.91; O 1.10 1.17 -1.90; N 0.73 1.29 2.49; O -1.77 1.95 1.40; Si -0.24 2.48 1.72; H 2.47 1.83 0.76; O 0.44 3.21 0.41; O -1.99 -0.23 2.58; H -2.78 -1.80 -0.29; H 0.99 -2.23 -2.35; N 3.12 1.41 0.08; Si 2.66 1.65 -1.55; O -0.64 -3.63 -0.36; Si 0.62 1.57 -3.44; O -1.68 3.37 -0.92; Si -2.59 1.28 2.62; Si -2.90 -1.49 2.19; C -3.58 -1.68 0.46; O -0.49 0.52 -3.92"}}, "cell 2": {"energy_above_the_free_gas_eV": {"r²SCAN+rVV10": -0.83, "rev-vdW-DF2": -0.75, "PBE0-D3(BJ)": -0.78, "r²SCAN": -0.7}, "r²SCAN+rVV10": {"zero-point_energy_above_the_free_gas's_eV": 0.05, "gas's_wavenumbers_per_cm": [120, 190, 310, 1130, 1150, 2020], "gas's_bonds_Å": [1.034], "nearest_contacts_Å": "H···N 1.45, F···H 1.81, F···H 1.82, H···H 1.97, H···Si 2.60, H···Si 2.67", "gas's_Bader_charge": -0.1, "from_its_centre_to_the_untouched_film's_nearest_atom_Å": 1.83, "film's_largest_move_Å": "H 0.46", "film's_strain_energy_eV": 0.16, "film's_bonds_changed": "none", "gas's_atoms_from_its_centre_Å": "F -0.02 0.00 -0.05; H 0.36 0.02 0.91", "film's_atoms_within_4_Å_of_that_centre": "H -0.56 -1.74 -0.09; H 1.16 0.49 -1.34; N 0.87 0.03 2.27; N 1.95 0.56 -1.98; N -0.90 -2.70 -0.21; H 1.75 0.55 2.21; O 0.19 -2.60 2.09; H 2.02 -2.01 -1.82; O 2.63 2.14 -0.02; Si -0.26 0.96 3.25; Si 1.14 -1.62 2.88; O -1.67 0.19 3.16; N -1.18 -2.04 -2.91; Si -1.89 -2.89 -1.55; Si -0.23 -3.72 1.01; Si 3.20 1.61 -1.45"}}, "cell 3": {"energy_above_the_free_gas_eV": {"r²SCAN+rVV10": -0.78, "rev-vdW-DF2": -0.72, "PBE0-D3(BJ)": -0.7, "r²SCAN": -0.63}, "r²SCAN+rVV10": {"zero-point_energy_above_the_free_gas's_eV": 0.07, "gas's_wavenumbers_per_cm": [60, 120, 250, 900, 940, 2980], "gas's_bonds_Å": [0.979], "nearest_contacts_Å": "H···O 1.50, F···H 2.07, H···H 2.39, F···H 2.52, F···H 2.58, H···O 2.73", "gas's_Bader_charge": -0.06, "from_its_centre_to_the_untouched_film's_nearest_atom_Å": 2.18, "film's_largest_move_Å": "H 0.26", "film's_strain_energy_eV": 0.1, "film's_bonds_changed": "none", "gas's_atoms_from_its_centre_Å": "F 0.04 -0.02 0.02; H -0.76 0.42 -0.32", "film's_atoms_within_4_Å_of_that_centre": "H -0.19 -2.01 0.56; O -2.05 0.88 -0.96; H 1.85 -1.30 -1.19; H 1.27 2.13 0.73; H -2.08 -1.43 -1.07; N -0.39 -2.57 1.39; O -1.48 -0.54 2.65; N 1.45 2.88 0.06; H 0.97 1.95 -2.39; O -2.66 1.41 1.36; Si -0.40 -1.71 2.83; O -1.19 0.07 -3.33; C 2.55 -2.14 -1.22; O -1.32 3.31 -0.23; O 0.77 -0.78 3.42; Si -2.21 1.10 -2.62; O 3.65 0.10 -0.52; Si -3.38 1.48 -0.06; H 2.05 -2.98 -0.73; Si -2.85 0.20 2.43; N -2.94 -1.87 -1.38; H 0.36 2.11 3.35; Si 0.16 3.99 -0.07"}}, "cell 4": {"energy_above_the_free_gas_eV": {"r²SCAN+rVV10": -0.75, "rev-vdW-DF2": -0.69, "PBE0-D3(BJ)": -0.68, "r²SCAN": -0.62}, "r²SCAN+rVV10": {"zero-point_energy_above_the_free_gas's_eV": 0.07, "gas's_wavenumbers_per_cm": [50, 140, 230, 790, 950, 3130], "gas's_bonds_Å": [0.972], "nearest_contacts_Å": "H···O 1.56, F···H 1.91, F···H 2.44, F···H 2.62, H···Si 2.64, H···O 2.79", "gas's_Bader_charge": -0.05, "from_its_centre_to_the_untouched_film's_nearest_atom_Å": 1.89, "film's_largest_move_Å": "H 1.04", "film's_strain_energy_eV": 0.08, "film's_bonds_changed": "none", "gas's_atoms_from_its_centre_Å": "F -0.04 -0.01 0.02; H 0.78 0.19 -0.45", "film's_atoms_within_4_Å_of_that_centre": "H 0.66 -0.57 1.70; H -1.32 2.07 -0.04; O 2.03 0.59 -1.30; H -1.95 -1.59 0.88; N 1.06 -0.74 2.63; O 0.04 2.10 -2.49; N -2.05 2.61 0.43; O 3.18 0.54 0.93; Si 1.57 1.51 -2.60; O -2.18 0.74 2.60; N -2.82 -1.51 1.41; O -3.37 -0.33 -0.98; Si 3.57 0.36 -0.62; Si 1.07 0.69 3.63; O -2.12 0.93 -3.12; Si -2.90 1.93 1.75"}}, "cell 5": {"energy_above_the_free_gas_eV": {"r²SCAN+rVV10": -0.65, "rev-vdW-DF2": -0.58, "PBE0-D3(BJ)": -0.56, "r²SCAN": -0.51}, "r²SCAN+rVV10": {"zero-point_energy_above_the_free_gas's_eV": 0.08, "gas's_wavenumbers_per_cm": [110, 180, 210, 890, 960, 2980], "gas's_bonds_Å": [0.979], "nearest_contacts_Å": "H···N 1.68, F···H 1.79, H···O 2.53, H···Si 2.67, H···O 2.68, H···Si 2.69", "gas's_Bader_charge": -0.07, "from_its_centre_to_the_untouched_film's_nearest_atom_Å": 1.73, "film's_largest_move_Å": "H 0.43", "film's_strain_energy_eV": 0.08, "film's_bonds_changed": "none", "gas's_atoms_from_its_centre_Å": "F -0.03 -0.04 0.01; H 0.63 0.68 -0.12", "film's_atoms_within_4_Å_of_that_centre": "H -1.19 0.98 0.92; N 1.52 2.03 -0.54; N -1.58 1.65 1.59; O 1.75 0.36 2.30; O 2.38 -0.13 -1.76; O -0.58 2.05 -2.23; Si 0.35 3.05 -1.31; Si 2.30 1.44 -2.08; N 3.28 -1.30 0.53; Si 3.23 0.04 1.65; O -0.44 0.16 3.64; Si -1.80 0.91 3.12; Si -1.75 3.25 1.00; Si 2.43 2.92 0.71; Si 3.58 -0.99 -1.12; N -0.66 3.86 -0.21; Si 1.15 0.10 3.80"}}}, "notes_on_the_results": {"doubts": ["The gas broke up or bonded to the film in 72 of the learned potential's 910 relaxations to a site. Those runs are left out. Many starts force it into tight places, so that share isn't a likelihood. Such a reaction could hold it more tightly, or carry it through in another form."]}, "run_times": ["r²SCAN+rVV10 relaxation and vibrations of the free gas, in VASP (2 atoms): 341 s on 16 vCPUs (Intel Xeon).", "single points in r²SCAN+rVV10, then rev-vdW-DF2, then r²SCAN, then PBE0-D3(BJ), in VASP, 16 runs (2 to 124 atoms): 238 to 1,784 s each on 16 vCPUs (AMD EPYC, Intel Xeon).", "r²SCAN+rVV10 relaxation of the film alone, in VASP, 6 runs (122 atoms): 182 to 496 s each on 16 vCPUs (AMD EPYC, Intel Xeon).", "the search for sites and paths with the learned potential PET-MAD-S 1.6, 5 runs (124 atoms): 3,268 to 6,073 s each on 16 vCPUs (AMD EPYC, Intel Xeon).", "r²SCAN+rVV10 relaxation of the gas at a site, in VASP, 20 runs (124 atoms): 130 to 1,180 s each on 16 vCPUs (AMD EPYC, Intel Xeon).", "r²SCAN+rVV10 search for the saddle at a top, in VASP, 34 runs (124 atoms): 345 to 4,699 s each on 16 vCPUs (AMD EPYC, Intel Xeon).", "r²SCAN+rVV10 relaxations from both sides of the highest top, in VASP, 5 runs (124 atoms): 678 to 1,698 s each on 16 vCPUs (AMD EPYC).", "single points in r²SCAN+rVV10, in VASP, 10 runs (122 atoms): 221 to 363 s each on 16 vCPUs (AMD EPYC, Intel Xeon).", "r²SCAN+rVV10 vibrations of the gas in the held film, in VASP, 10 runs (124 atoms): 445 to 1,202 s each on 16 vCPUs (AMD EPYC, Intel Xeon)."]}